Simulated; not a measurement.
{"step": "Al(N(CH3)2)2* + CuI* → Al(N(CH3)2)2I* + Cu*", "face": "θ-CuAl₂(101)", "about": "Part of a network of reactions for the thermal atomic layer deposition of CuAl2 on itself. The slab was cut from the crystal at rev-vdW-DF2's lattice (a = 6.044, c = 4.870 Å), and is 6.3 Å thick, with its lowest 42% of atoms held and Al and Cu outermost. In rev-vdW-DF2 its surface energy is 20% above that of the lowest face that was tried, (001), at chemical potentials midway between those of the film's equilibria with its two neighbouring solids. In rev-vdW-DF2's tests of this slab with Cl, CO and an adatom, a finer k-mesh than the energies' moved an energy of adsorption by up to 0.03 eV (2.5%), a wider cell (where the site was the same) by 0.01 eV (1.1%), and more held layers by 0.11 eV (10.4%), where the percentages are of those energies' mean size. By rev-vdW-DF2's static energies this ending would take up more Al even at the film's Al-poor limit, so a lone fragment here binds to a face that would probably be partly covered. The film is taken to be this form of the crystal, though it may grow in another, or be amorphous.", "method": "Plane-wave PAW DFT in our DFT code. rev-vdW-DF2 made the structures and vibrations, from starts that learned potentials proposed, and r²SCAN+rVV10, optB88-vdW and RPBE are single points on those structures. optB88-vdW is close kin to rev-vdW-DF2, so their agreement shows little, and RPBE has no dispersion, so it binds large fragments too weakly. A star marks what is adsorbed. Each fragment is alone in its cell on a clean face, where a film that grows is crowded and rough. Energies are electronic, with no zero-point energy unless they say so. The slab is Al48Cu24, with its lowest 30 atoms held, in a cell of 1.41 nm² by 25 Å, with a dipole correction. Its k-mesh is 2×2 shifted for structures and 3×3 shifted for energies, which are extrapolated from a Gaussian smearing of 0.2 eV. Each energy had a search for lower electronic states. rev-vdW-DF2's also tested for a magnet, and the other methods have spin only where it found one. Wavenumbers are with the slab held still, so by the reduced mass the stretch of a bond to one of its atoms is too low, by up to about half where that atom is much the lighter. Reactants and products are each at their lowest found, and apart, from runs that aren't among those timed here. For a metal complex that any cycle doses, a whole silane, H2, O2, O3 and N2O, that is only among the forms in which it lands from the gas. Atoms count as bonded within 1.22 times the sum of their covalent radii plus 0.1 Å, and hollows of different stacking aren't told apart.", "search": "The learned potential PET-MAD began 18 scans and 40 guesses with the bonds half made, and refined the lowest, which it also tried at 24 other places. Another learned potential climbed from 32 copies of the lowest tops. DFT tried 2 of the lowest paths, and a lower one may exist. Moves between sites and conformers are taken to be faster than the step. One calculator jumped between all these structures, which is the likely cause of any warning on its trajectory's energy.", "known_errors": ["Against 15 barriers of small molecules on Ru, Rh, Ir and NiAl, derived from measurements (three are those of functionals that match molecular beams, one of them RPBE), the mean absolute error was 0.41 eV (46% of the mean size) in rev-vdW-DF2, 0.50 (55%) in r²SCAN+rVV10, 0.35 (39%) in optB88-vdW and 0.16 (18%) in RPBE. On average rev-vdW-DF2 put the 7 from the gas 0.56 eV (77%) too low, the 5 splittings on the surface 0.29 eV (31%) too low and the 3 recombinations 0.28 eV (22%) too high. In rev-vdW-DF2, 29 differences between them of over 0.2 eV (0.87 on average) were 58% off, and 86% had the right sign. So rev-vdW-DF2 missed our pass mark (0.2 eV and 25%, with differences under 50% off and 85% right in sign). RPBE met it. Trends between faces are barely tested. No measured case had a halogen, a precursor or a large ligand, or was on Mo or a silicide.", "In all 26 whole reactions that were checked against tabulated enthalpies (of metal halides, carbonyls and RuO₄), all four methods put the way from the gaseous precursor to the film too far uphill, by a mean 1.6 to 1.9 eV a molecule (47% to 57% of the mean size). Their spread doesn't show this error, and how it's shared among the steps is unknown.", "A random 162 steps were searched again on PET-MAD alone, about three times as hard and from another seed. In rev-vdW-DF2 its top was over 0.1 eV lower (about 14% of a typical barrier) in 24, and that much higher in 11. Only 10 of the lower ones were converged saddles that lead to the products, and those were at most 0.5 eV lower.", "As a test of the program alone, VASP made r²SCAN+rVV10 single points on the same structures for 1099 steps of smaller fragments without spin. Its barriers differed from our DFT code's by a mean 0.004 eV (0.6% of their mean size), and by at most 0.03."], "outcome": "The top is a saddle that was converged on DFT's forces, with a negative curvature along its mode. DFT relaxations from its two sides gave the structures before and after it. Those could stop at 0.05 eV/Å, so either may be a shelf and no true minimum.", "top_above_the_reactants_eV": {"rev-vdW-DF2": 0.16, "r²SCAN+rVV10": 0.36, "optB88-vdW": 0.06, "RPBE": 0.16, "range": "0.30 eV, 162% of their mean size (0.30 eV without RPBE)"}, "reaction_energy_eV": {"rev-vdW-DF2": -0.32, "r²SCAN+rVV10": -0.28, "optB88-vdW": -0.47, "RPBE": -0.29, "range": "0.19 eV, 56% of their mean size (0.19 eV without RPBE)", "signs": "agree"}, "rates": {"about": "By transition-state theory, at kT/h over the highest in free energy of the top and the two sides, with no tunnelling, diffusion or count of equivalent paths. Where two fragments meet, a constant is per site, and is to be multiplied by both coverages. The adsorbate's atoms vibrate harmonically on a rigid slab, with imaginary modes and those under 50 cm⁻¹ raised to that, which understates the entropy of what is loosely bound.", "°C": [200, 300, 400], "forward": {"rev-vdW-DF2_zero_point_change_to_the_top_eV": 0.0, "rev-vdW-DF2_prefactor_over_the_top_at_300_°C_per_s": "1.9e+12", "log10_rate_constant_per_s": {"rev-vdW-DF2": [10.5, 10.8, 11.1], "r²SCAN+rVV10": [8.4, 9.1, 9.5], "optB88-vdW": [11.6, 11.7, 11.8], "RPBE": [10.5, 10.8, 11.0], "range": [3.2, 2.6, 2.3], "range_without_RPBE": [3.2, 2.6, 2.3]}}, "backward": {"rev-vdW-DF2_zero_point_change_to_the_top_eV": -0.04, "rev-vdW-DF2_prefactor_over_the_top_at_300_°C_per_s": "9.6e+12", "log10_rate_constant_per_s": {"rev-vdW-DF2": [8.3, 9.1, 9.7], "r²SCAN+rVV10": [6.5, 7.7, 8.5], "optB88-vdW": [7.7, 8.7, 9.4], "RPBE": [8.5, 9.4, 9.9], "range": [2.0, 1.7, 1.4], "range_without_RPBE": [1.8, 1.4, 1.2]}}}, "in_rev-vdW-DF2": {"apart": {"Al(N(CH3)2)2*": "Al to 4 Al and 1 Cu; N to 1 Al (×2)", "CuI*": "Cu to 5 Al and 1 Cu; I to 1 Al", "Al(N(CH3)2)2I*": "Al to 2 Al and 1 Cu; N to 1 Al (×2)", "Cu*": "Cu to 5 Al and 1 Cu"}, "along_the_path": {"before": {"eV_against_the_top_on_the_structures_mesh": -0.1, "parting_Cu20–I21_Å": 2.58, "forming_Al1–I21_Å": 4.21, "bonded": "Al to 3 Al and 1 Cu; N to 1 Al (×2); Cu to 5 Al and 1 Cu; I to 1 Al"}, "top": {"eV_against_the_top_on_the_structures_mesh": 0.0, "parting_Cu20–I21_Å": 2.75, "forming_Al1–I21_Å": 3.2, "bonded": "Al to 3 Al and 1 Cu; N to 1 Al (×2); Cu to 5 Al and 1 Cu; I to 1 Al"}, "after": {"eV_against_the_top_on_the_structures_mesh": -0.18, "parting_Cu20–I21_Å": 4.49, "forming_Al1–I21_Å": 2.6, "bonded": "Al to 1 Al and 1 Cu; N to 1 Al (×2); Cu to 5 Al and 1 Cu"}}, "at_the_top": {"bonds_to_the_slab_Å": {"Al1–Cu(s)": [2.28], "Al1–Al(s)": [2.92, 3.07, 3.09], "N6–Al(s)": [2.1], "N15–Al(s)": [2.15], "Cu20–Al(s)": [2.46, 2.56, 2.59, 2.63, 2.81], "Cu20–Cu(s)": [2.54], "I21–Al(s)": [3.1]}, "own_bonds_Å": {"Al1–N6": 1.99, "C2–N6": 1.48, "N6–C7": 1.49, "Al1–N15": 1.97, "C11–N15": 1.49, "N15–C16": 1.49, "Al1–I21": 3.2, "Cu20–I21": 2.75}, "bader_charge_e": -1.11, "bader_charges_e": {"Al1": 1.93, "C2": 0.29, "N6": -1.48, "C7": 0.27, "C11": 0.27, "N15": -1.48, "C16": 0.27, "Cu20": -0.75, "I21": -0.53}, "work_function_eV": {"clean": 4.6, "with_it": 3.79}, "d_band_centre_of_the_bonded_atoms_when_clean_eV": -3.3, "largest_move_of_a_slab_atom_Å": 0.98, "wavenumbers_cm-1": "28i 33 58 73 84 93 107 111 130 153 160 162 175 194 195 226 245 255 263 269 310 335 357 395 413 484 513 859 869 999 1011 1070 1073 1080 1089 1135 1136 1193 1201 1382 1386 1407 1411 1415 1425 1432 1433 1438 1449 1451 1456 2898 2904 2905 2905 2957 2961 2965 2968 2983 2995 2999 3000", "structure_Å": "Al1 0.00 0.00 1.53; C2 1.19 -2.49 2.76; H3 0.82 -2.37 3.79; H4 2.11 -3.10 2.80; H5 0.45 -3.05 2.17; N6 1.48 -1.18 2.13; C7 2.55 -0.50 2.91; H8 2.22 -0.29 3.94; H9 2.82 0.45 2.43; H10 3.45 -1.15 2.95; C11 -2.52 0.71 2.74; H12 -2.10 0.77 3.76; H13 -2.35 1.67 2.24; H14 -3.60 0.54 2.80; N15 -1.87 -0.40 1.97; C16 -2.11 -1.66 2.73; H17 -3.19 -1.81 2.88; H18 -1.63 -1.62 3.73; H19 -1.72 -2.52 2.18; Cu20 1.38 4.21 0.47; I21 0.73 2.85 2.78; Al(s) -0.26 -1.83 -0.95; Cu(s) 0.77 0.53 -0.55; Al(s) 2.19 -1.37 0.16; Al(s) -0.58 2.59 -0.02; Al(s) -2.95 -0.62 0.12; Al(s) 1.73 4.52 -1.95; Al(s) -0.29 5.96 -0.55; Al(s) 2.78 2.08 -0.71; Cu(s) 3.80 4.39 -0.25; Al(s) 2.42 6.51 0.05"}}, "notes_on_the_results": {"doubts": ["The top moves an atom of the slab by 0.98 Å, so it doesn't simply lie on the face as that was cut."]}, "run_times": ["a search for a fragment's poses with the learned potential PET-MAD (91 atoms): 1,201 s on 16 vCPUs (Intel Xeon).", "a search for a step's saddles with the learned potential PET-MAD (93 atoms): 1,555 s on 16 vCPUs (AMD EPYC).", "rev-vdW-DF2 search for a saddle and its ends in our DFT code, with the learned potential PET-MAD choosing the steps (93 atoms): 461 s on 16 vCPUs (AMD EPYC).", "rev-vdW-DF2 relaxation of a slab in our DFT code (72 atoms): 53 s on 16 vCPUs (Intel Xeon).", "rev-vdW-DF2 single point on a slab in our DFT code, with a search for lower electronic states, 3 runs (72 to 93 atoms): 18 to 434 s each on 16 vCPUs (AMD EPYC, Intel Xeon).", "r²SCAN+rVV10 single point on a slab in our DFT code, with a search for lower electronic states, 2 runs (72 to 93 atoms): 322 to 342 s each on 16 vCPUs (AMD EPYC, Intel Xeon).", "optB88-vdW single point on a slab in our DFT code, with a search for lower electronic states, 2 runs (72 to 93 atoms): 32 to 112 s each on 16 vCPUs (Intel Xeon).", "RPBE single point on a slab in our DFT code, with a search for lower electronic states, 2 runs (72 to 93 atoms): 27 to 88 s each on 16 vCPUs (AMD EPYC, Intel Xeon).", "searches for saddles and their ends with a learned potential, and not DFT (93 atoms): 29 s on one shared H100.", "rev-vdW-DF2 force constants of an adsorbate by finite differences in our DFT code, 4 runs (93 atoms): 571 to 787 s each on 16 vCPUs (AMD EPYC, Intel Xeon)."]}